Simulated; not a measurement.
{"formula": "Na2SiO2(OH)2·4H2O", "space_group": "P-1", "property": "refractive index and optical absorption", "method": {"name": "r²SCAN+rVV10 by independent particles, moved to HSE06's gap, without excitons, local fields, phonons or spin–orbit coupling", "program": "dft", "known_error": "In our tests on 54 crystals with direct gaps over 1.2 eV, it missed the refractive index measured below the gap by 3% on average, while Abbe numbers were about a quarter too high, and absorption near the edge was often only half the measured."}, "notes": ["Local fields would lower the index and the absorption most for light polarised perpendicular to its chains.", "The onsets share the error of HSE06's gap. In our tests on 19 crystals other than halides to which it gave over 6 eV, HSE06 missed the measured gap, mostly an edge of absorption, by 0.65 eV on average, and was usually too narrow.", "The remaining notes are on the crystal's structure and ground state.", "The gap in r²SCAN+rVV10 is typically 20 to 30% too narrow, by our tests."], "values": {"refractive_index_at_long_wavelengths": 1.46, "electronic_permittivity": 2.12, "refractive_index_at_589_nm": 1.47, "birefringence_at_long_wavelengths": 0.008, "birefringence_at_589_nm": 0.008, "abbe_number": 76, "onset_of_direct_absorption_at_1_per_μm_eV": 7.17, "onset_above_band_gap_eV": 0.77, "onset_of_direct_absorption_at_10_per_μm_eV": 7.92, "direct_absorption_at_589_nm_per_μm": 0, "efficiency_of_an_ideal_solar_cell_0.5_μm_thick_by_direct_absorption_percent": 0.0}, "measured": ["Measured: refractive index 1.456 (triclinic, at 589 nm, single listed value)."], "structure": {"cell": {"a": 6.593, "b": 7.843, "c": 8.425, "alpha": 108.71, "beta": 98.05, "gamma": 105.1}, "sites": [["Na", "2i", 0.129, 0.3133, 0.1612], ["Na", "2i", 0.3168, 0.5429, 0.6502], ["H", "2i", 0.0062, 0.8437, 0.2143], ["H", "2i", 0.0703, 0.7697, 0.5797], ["H", "2i", 0.1395, 0.1671, 0.4131], ["H", "2i", 0.1533, 0.469, 0.8915], ["H", "2i", 0.2488, 0.1908, 0.8454], ["H", "2i", 0.2821, 0.9181, 0.4399], ["H", "2i", 0.2912, 0.6869, 0.9879], ["H", "2i", 0.3846, 0.6795, 0.4051], ["H", "2i", 0.422, 0.139, 0.0422], ["H", "2i", 0.4586, 0.68, 0.2385], ["Si", "2i", 0.4699, 0.0359, 0.2667], ["O", "2i", 0.0868, 0.2745, 0.4215], ["O", "2i", 0.1286, 0.2398, 0.8729], ["O", "2i", 0.1722, 0.5959, 0.8868], ["O", "2i", 0.2598, 0.9761, 0.3511], ["O", "2i", 0.3254, 0.8167, 0.5766], ["O", "2i", 0.3847, 0.1541, 0.1551], ["O", "2i", 0.4198, 0.5964, 0.3032], ["O", "2i", 0.4876, 0.1483, 0.857]], "relaxed_in": "r²SCAN+rVV10", "starting_structure": "a calculated one from the Materials Project"}, "ground_state": {"method": "r²SCAN+rVV10", "program": "dft", "energy_above_hull_meV_per_atom": 3, "magnetic_order": "none"}, "notes_on_the_results": {"notes": ["Every transition is moved up by 1.28 eV, which makes the least direct gap 6.49 eV, as in HSE06. The band gap in HSE06 is 6.41 eV, and without phonons nothing is absorbed between the two.", "The transition across r²SCAN+rVV10's least direct gap, at Γ, is weak: its Kane energy 2|p|²/m is 0.09 eV, as a mean over polarisations. That is summed over the 2 transitions within about 0.03 eV of the lowest. The first transition at that point whose mean Kane energy is 1 eV or more lies 1.06 eV higher.", "Direct absorption that is under 1 per μm, but can still matter in a thick piece, begins at the least direct gap of 6.49 eV.", "Some polarisation reaches 1 per μm at 7.11 eV, and at 7.41 eV all of them do, a spread of 0.30 eV. The first polarisation lies at 19° from c and the last at 41° from b, 59° apart.", "Up to 13 eV, the mean ε₂, smoothed, has a peak of 1.7 at 11.6 eV."]}, "run_times": {"this_property": ["HSE06 single point with band energies (42 atoms, 18 k-points, bands at 6 k-points): 24 s on 16 vCPUs (AMD EPYC).", "r²SCAN+rVV10 single point with independent-particle optics, 2 runs (42 atoms, 48 k-points): 21 s (1 k-point for the optics, 67 empty bands) and 4.9 min (97 empty bands) on 16 vCPUs (AMD EPYC).", "Together these used 90 vCPU-minutes."]}}